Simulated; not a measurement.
{"step": "Ir(C2H4)2(Cp)* → Ir(C2H4)2* + (Cp)*", "covered_by": "NH*, 6 in the cell, or 3.7 a nm²", "abbreviations": {"Cp": "cyclopentadienyl, C5H5"}, "face": "Ir(111)", "about": "Part of a network of reactions for the thermal atomic layer deposition of Ir on itself. The slab was cut from the crystal at rev-vdW-DF2's lattice (a = 3.859 Å), and is 11.1 Å thick, with its lowest 67% of atoms held. In rev-vdW-DF2's tests of this slab with Cl, CO and an adatom, a finer k-mesh than the energies' moved an energy of adsorption by up to 0.02 eV (1.0%), a wider cell (where the site was the same) by 0.05 eV (2.3%), and more held layers by 0.06 eV (2.9%), where the percentages are of those energies' mean size.", "method": "Plane-wave PAW DFT in our DFT code. rev-vdW-DF2 made the structures and vibrations, from starts that learned potentials proposed, and r²SCAN+rVV10, optB88-vdW and RPBE are single points on those structures. optB88-vdW is close kin to rev-vdW-DF2, so their agreement shows little. RPBE has no dispersion, so it binds large fragments too weakly, to the slab and to each other. A star marks what is adsorbed. Energies are electronic, with no zero-point energy unless they say so. PET-MAD ran with D3 dispersion. The slab is Ir150, with its lowest 100 atoms held, in a cell of 1.61 nm² by 32.5 Å, with a dipole correction. Its k-mesh is 2×2 shifted for structures and 3×3 shifted for energies, which are extrapolated from a Gaussian smearing of 0.2 eV. Each energy had a search for lower electronic states. rev-vdW-DF2's also tested for a magnet, and the other methods have spin only where it found one. In a bond or a structure the slab's atoms are marked (s) and the layer's (l), and z is from the slab's highest atom under the layer alone. Atoms count as bonded within 1.22 times the sum of their covalent radii plus 0.1 Å, and hollows of different stacking aren't told apart. Wavenumbers are with the slab held still, so by the reduced mass the stretch of a bond to one of its atoms is too low, by up to about half where that atom is much the lighter. The layer is held still too, so the stretch of a heavy atom's bond to one of its light atoms can be several times too low. The layer's copies are spectators, and whatever the equation names is added to them. Every structure has that same count, which stay whole on the slab but are arranged anew, and its energy is taken against the layer alone, as its own search arranged it, which needn't be the lowest way. What is added can squeeze the spectators into the rest of a small cell, which can cost more than on a wide face at this coverage. Only a metal atom that is added, bare or in a complex, may bond to spectators, and not if one of its ligands is their like. Any other bond to one counts as another species, and so as another step. Whether such a layer would form, or last at a process's temperature, isn't tested here. Each reactant and product is at its lowest found, in a cell of its own with the whole layer. But Ir(C2H4)2(Cp)* was sought by landing the free molecule, so a lower form may lie behind a barrier. A path may pass through such a form, and the values still count from the given one.", "the_layer_alone_in_rev-vdW-DF2": {"copies_by_their_bonds": {"N to 3 Ir": 6}}, "search": "The learned potential PET-MAD began 32 scans, tried tops in 208 further arrangements of the spectators, and refined the lowest. DFT tried 3 of its lowest paths, and a lower one may exist. Moves between sites, of the spectators too, are taken to be faster than the step.", "known_errors": ["Against 15 barriers of small molecules on Ru, Rh, Ir and NiAl, derived from measurements (three are those of functionals that match molecular beams, one of them RPBE), the mean absolute error was 0.41 eV (46% of the mean size) in rev-vdW-DF2, 0.50 (55%) in r²SCAN+rVV10, 0.35 (39%) in optB88-vdW and 0.16 (18%) in RPBE. On average rev-vdW-DF2 put the 7 from the gas 0.56 eV (77%) too low, the 5 splittings on the surface 0.29 eV (31%) too low and the 3 recombinations 0.28 eV (22%) too high. In rev-vdW-DF2, 29 differences between them of over 0.2 eV (0.87 on average) were 58% off, and 86% had the right sign. So rev-vdW-DF2 missed our pass mark (0.2 eV and 25%, with differences under 50% off and 85% right in sign). RPBE met it. Trends between faces are barely tested. No measured case had a halogen, a precursor or a large ligand, or was on Mo or a silicide.", "In all 26 whole reactions that were checked against tabulated enthalpies (of metal halides, carbonyls and RuO₄), all four methods put the way from the gaseous precursor to the film too far uphill, by a mean 1.6 to 1.9 eV a molecule (47% to 57% of the mean size). Their spread doesn't show this error, and how it's shared among the steps is unknown.", "That check is of clean faces. Among spectators only two values were checked, water's binding among O on Ru and CO's barrier to burning among O on Rh (with 0.44 of a layer, against the measured 0.5), and the mean absolute error was 0.18 eV (20% of the mean size) in rev-vdW-DF2, 0.33 (37%) in r²SCAN+rVV10, 0.18 (21%) in optB88-vdW and 0.27 (30%) in RPBE. These are too few for a pass.", "A lower arrangement may exist. A fragment that is no step's reactant has seldom had such a start.", "Of 161 random states and tops on covered faces, a search twice as long from another seed found one lower by over 0.1 eV for 29 (18%), by 1.12 eV at most, and only a higher one for 25. It found one for 1 of the 2 that had none.", "In 14 random cases with no spin in the narrower cells, VASP's r²SCAN+rVV10 gave the saddles' heights over their two ends within 0.008 eV of this program's on average (1.0% of their mean size), and 0.04 eV at worst."], "outcome": "The top is a saddle that was converged on DFT's forces, with a negative curvature along its mode. DFT relaxations from its two sides gave the structures before and after it. Those could stop at 0.05 eV/Å, so either may be a shelf and no true minimum. The saddle's mode hardly changes the reacting Ir–C distance, so it's mainly another motion, such as a turn, a slide or an approach to the slab.", "top_above_the_reactants_eV": {"covered": {"rev-vdW-DF2": 1.68, "r²SCAN+rVV10": 1.66, "optB88-vdW": 1.66, "RPBE": 2.38, "range": "0.72 eV, 39% of their mean size (0.02 eV without RPBE)"}}, "top_above_the_free_molecule_eV": {"covered": {"rev-vdW-DF2": 0.74, "r²SCAN+rVV10": 0.52, "optB88-vdW": 0.56, "RPBE": 2.48, "range": "1.96 eV, 182% of their mean size (0.22 eV without RPBE)", "signs": "agree"}}, "rates": {"about": "By transition-state theory, at kT/h over the highest in free energy of the top and the two sides, with no tunnelling, diffusion or count of equivalent paths. Where two fragments meet, a constant is per site, and is to be multiplied by both coverages. The adsorbate's atoms vibrate harmonically on a rigid slab, with imaginary modes and those under 50 cm⁻¹ raised to that, which understates the entropy of what is loosely bound. They leave out the layer's own vibrations and the entropy of its arrangements. The products apart have no energy here, so no rise to them is counted.", "°C": [200, 300, 400], "forward": {"rev-vdW-DF2_zero_point_change_to_the_top_eV": -0.14, "rev-vdW-DF2_prefactor_over_the_top_at_300_°C_per_s": "2.1e+12", "log10_rate_constant_per_s": {"rev-vdW-DF2": [-4.1, -1.2, 0.9], "r²SCAN+rVV10": [-3.9, -1.0, 1.0], "optB88-vdW": [-3.9, -1.0, 1.0], "RPBE": [-11.6, -7.4, -4.4], "range": [7.7, 6.4, 5.4], "range_without_RPBE": [0.2, 0.2, 0.1]}}, "from_the_gas": {"about": "Of an ideal gas that is trapped at every collision, and then either leaves or takes this step, on 15 sites a nm². It assumes a free way to where the path begins, which may be a ready hole in the layer, so the real chance may be orders of magnitude lower.", "collisions_per_site_and_s_at_10_Pa": [4600.0, 4100.0, 3800.0], "log10_chance_per_collision_if_the_way_in_is_free": {"rev-vdW-DF2": [-12.5, -11.1, -10.1], "r²SCAN+rVV10": [-10.1, -9.1, -8.4], "optB88-vdW": [-10.6, -9.5, -8.8], "RPBE": [-31.0, -26.4, -23.1], "range": [20.9, 17.3, 14.7], "range_without_RPBE": [2.4, 2.0, 1.7]}}}, "in_rev-vdW-DF2": {"apart": {"Ir(C2H4)2(Cp)*": "it lies clear of the slab"}, "along_the_path": {"before": {"eV_against_the_top_on_the_structures_mesh": -1.62, "parting_Ir1–C16_Å": 2.29, "bonded": "it lies clear of the slab"}, "top": {"eV_against_the_top_on_the_structures_mesh": 0.0, "parting_Ir1–C16_Å": 2.17, "bonded": "C to 1 Ir"}, "after": {"eV_against_the_top_on_the_structures_mesh": -2.03, "parting_Ir1–C16_Å": 5.01, "bonded": "Ir to 3 Ir; C to 1 Ir (×2)"}}, "at_the_top": {"bonds_to_the_slab_Å": {"C18–Ir(s)": [2.19]}, "own_bonds_Å": {"Ir1–C2": 2.14, "Ir1–C5": 2.14, "C2–C5": 1.41, "Ir1–C8": 2.09, "Ir1–C11": 2.1, "C8–C11": 1.43, "Ir1–C16": 2.17, "C14–C16": 1.42, "Ir1–C18": 2.35, "C16–C18": 1.49, "C18–H19": 1.17, "C18–C20": 1.47, "C14–C22": 1.41, "C20–C22": 1.4}, "bader_charge_e": 0.04, "bader_charges_e": {"Ir1": 0.47, "C2": -0.09, "C5": -0.1, "C8": -0.06, "C11": -0.09, "C14": -0.03, "C16": -0.16, "C18": -0.19, "C20": -0.04, "C22": -0.05}, "work_function_eV": {"the_layer_alone": 4.24, "with_it": 3.82}, "wavenumbers_cm-1": "86i 30 40 62 66 77 100 116 134 154 172 199 208 247 361 408 454 491 521 551 627 686 722 740 760 763 797 802 803 807 828 869 878 904 938 954 975 992 997 1005 1036 1043 1083 1170 1176 1181 1200 1206 1251 1295 1381 1402 1421 1422 1467 1475 2224 2889 2946 2986 2990 2992 3037 3053 3074 3075 3096 3112 3128", "to_the_nearest_spectators_Å": ["H7–H(l) 2.23", "C22–H(l) 2.32", "Ir1–H(l) 2.63"], "structure_Å": "Ir1 0.00 0.00 3.62; C2 0.40 -2.11 3.61; H3 0.29 -2.51 2.59; H4 -0.17 -2.65 4.37; C5 1.58 -1.41 3.96; H6 1.93 -1.39 4.99; H7 2.35 -1.29 3.19; C8 -0.62 -0.29 5.60; H9 -0.50 0.63 6.17; H10 -0.17 -1.17 6.08; C11 -1.73 -0.46 4.72; H12 -2.14 -1.46 4.55; H13 -2.47 0.34 4.61; C14 -0.44 2.97 3.79; H15 -1.24 3.42 4.38; C16 -0.63 1.93 2.84; H17 -1.59 1.77 2.33; C18 0.69 1.72 2.18; H19 1.03 0.61 2.02; C20 1.62 2.57 2.91; H21 2.70 2.56 2.78; C22 0.92 3.36 3.83; H23 1.35 4.08 4.51; Ir(s) 0.75 1.85 -0.01; H(l) 3.54 0.32 2.21; H(l) 0.77 5.00 2.21; H(l) -1.87 -1.23 2.24"}}, "notes": ["Ir(C2H4)2(Cp)* is bound differently on the clean face (C to 1 Ir), so the two faces' values are of unlike states.", "The clean face's top is no saddle."], "run_times": ["a search for a fragment's layers with the learned potential PET-MAD (200 atoms): 5,851 s on 16 vCPUs (AMD EPYC).", "anneals by molecular dynamics, and relaxations with a learned potential, and not DFT (162 atoms): 202 s on one shared H100.", "relaxations with a learned potential, and not DFT (162 atoms): 1 s on one shared H100.", "rev-vdW-DF2 relaxation of a slab in our DFT code, 4 runs (162 atoms): 219 to 295 s each on 16 vCPUs (AMD EPYC).", "a run of our DFT code that needed more memory, 3 runs (162 to 185 atoms): 325 to 401 s each on 16 vCPUs (AMD EPYC, Intel Xeon).", "rev-vdW-DF2 single point on a slab in our DFT code, with a search for lower electronic states, 3 runs (162 to 185 atoms): 862 to 1,000 s each on 32 vCPUs (AMD EPYC).", "a search for a fragment's poses with the learned potential PET-MAD (173 atoms): 1,392 s on 16 vCPUs (AMD EPYC).", "a search for a step's saddles with the learned potential PET-MAD, 2 runs (173 to 185 atoms): 3,758 to 6,017 s each on 16 vCPUs (AMD EPYC, Intel Xeon).", "a search for a fragment's poses among spectators with the learned potential PET-MAD (185 atoms): 667 s on 16 vCPUs (AMD EPYC).", "rev-vdW-DF2 search for a saddle and its ends in our DFT code, with the learned potential PET-MAD choosing the steps (185 atoms): 26,218 s on 16 vCPUs (Intel Xeon).", "r²SCAN+rVV10 single point on a slab in our DFT code, with a search for lower electronic states, 2 runs (162 to 185 atoms): 1,064 to 1,335 s each on 16 vCPUs (AMD EPYC, Intel Xeon).", "optB88-vdW single point on a slab in our DFT code, with a search for lower electronic states, 2 runs (162 to 185 atoms): 295 to 344 s each on 16 vCPUs (AMD EPYC, Intel Xeon).", "RPBE single point on a slab in our DFT code, with a search for lower electronic states, 2 runs (162 to 185 atoms): 207 to 247 s each on 16 vCPUs (AMD EPYC, Intel Xeon).", "rev-vdW-DF2 single point on a slab in our DFT code, with a search for lower electronic states (162 atoms): 137 s on 16 vCPUs (AMD EPYC).", "rev-vdW-DF2 force constants of an adsorbate by finite differences in our DFT code, 4 runs (185 atoms): 2,316 to 5,127 s each on 16 vCPUs (AMD EPYC, Intel Xeon)."]}